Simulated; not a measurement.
{"formula": "Ti2MoAl3", "space_group": "Cmmm", "property": "plasma frequency and Fermi velocity", "method": {"name": "r²SCAN", "program": "The DFT code and BoltzTraP2 26.3.1", "known_error": "In our tests on 28 metals, its plasma frequencies missed the measured ones by 13% in the median and were mostly too high, most of all in the magnets Fe and FeSn, at 1.7 and 2.6 times the measured."}, "notes": ["BoltzTraP2 interpolated the bands from 369 irreducible k-points. The sums over the Fermi surface are at 300 K, without spin–orbit coupling. The plasma frequency is Drude's, unscreened. All electrons are taken to have one mean free path λ, which isn't calculated. Correlations that make electrons heavier are left out.", "These are the figures of the magnetic order that is given, and can change much with that order."], "caution": "The crystal's structure or ground state is in some doubt; see the notes after the results.", "values": {"plasma_frequency_eV": 4.49, "rms_fermi_velocity_1e5_m_per_s": 4.67, "resistivity_times_mean_free_path_1e-16_ohm_m2": 12.2, "lowest_plasma_frequency_eV": 3.79, "highest_plasma_frequency_eV": 4.89, "resistivity_times_mean_free_path_along_best_axis_1e-16_ohm_m2": 10.8, "resistivity_times_mean_free_path_along_worst_axis_1e-16_ohm_m2": 15.7, "spin_polarisation_of_current_percent": 5}, "structure": {"cell": {"a": 4.051, "b": 11.006, "c": 4.201}, "sites": [["Ti", "4i", 0, 0.3384, 0], ["Mo", "2a", 0, 0, 0], ["Al", "2c", 0.5, 0, 0.5], ["Al", "4j", 0, 0.1645, 0.5]], "relaxed_in": "r²SCAN", "starting_structure": "a calculated one from the Alexandria database"}, "ground_state": {"method": "r²SCAN", "program": "dft", "energy_above_hull_meV_per_atom": 35, "magnetic_order": "ferrimagnetic", "kind_of_order_is_decided_in_this_method": false}, "notes_on_the_results": {"notes": ["The plasma frequency is 4.89 eV along c, 4.72 along a and 3.79 along b, with a root mean square of 4.49.", "The resistivity times λ is 10.8 × 10⁻¹⁶ Ω m² along a, 11.1 along c and 15.7 along b, with a harmonic mean of 12.2.", "The mean plasma frequency is 3.25 eV for the majority spin and 3.10 eV for the minority spin, which add in squares. In these sums the two spins have 0.29 and 0.26 states per eV and atom, with root-mean-square velocities of 4.69 and 4.66 × 10⁵ m/s. With one relaxation time, the current's spin polarisation is 5%, in favour of the majority spin.", "The remaining notes are on the crystal's structure and ground state.", "DFT often gives a metal weak moments that the real one lacks, so this one's may not be real."]}, "run_times": {"this_property": ["r²SCAN single point with band energies, 3 runs (6 atoms, 900 k-points, spin-polarised): from 11 s (bands at 156 k-points) to 17 s (bands at 320 k-points) on 16 vCPUs (AMD EPYC), summing to 45 s.", "BoltzTraP2, band interpolation and Boltzmann transport, 2 runs (6 atoms, 10 bands): 7 s (156 irreducible k-points) and 8 s (369 irreducible k-points) on 4 vCPUs (AMD EPYC).", "Together these used 13 vCPU-minutes."]}}